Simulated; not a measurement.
{"reaction": "GaMe2(OEt) → GaMe2 + OEt", "what": "Loss of OEt from ethoxodimethylgallium as a radical, in the gas", "ligands": {"Me": "methyl", "OEt": "ethoxo"}, "about": "Each species is calculated as one uncharged molecule in vacuum, in its lowest form found, whatever its form in a real solid, liquid or vapour. Molecules are chosen to fill series, and some have never been made.", "series": ["Loss of OEt from MMe2(OEt) as a radical, in the gas", "Loss of X from GaMe2X as a radical, in the gas", "Loss of OEt from Ga(OEt)Z2 as a radical, in the gas"], "method": {"program": "The DFT code, in Gaussian basis sets, with all electrons and scalar relativity (X2C).", "structures": "Shapes, conformers and spins were searched with the learned potential OrbMol-v2. The lowest few of each spin were then relaxed in PBE0-D3(BJ), which also gave the harmonic vibrations. That used x2c-TZVPPall on C and H, and the energies' basis on other atoms.", "energies": "Single points on those structures, each with a search for lower electronic states, in x2c-TZVPPall (quadruple zeta from K on) with added diffuse functions, and with no counterpoise correction. Open shells are unrestricted, and so is a singlet where that lowers it. Each species has the spin that is lowest in ωB97M-V, which is the main method. ωB97M(2) is a double hybrid.", "CCSD(T)": "On restricted Hartree–Fock orbitals, in x2c-TZVPPall, plus MP2's change on going to x2c-QZVPPall with added diffuse functions. Hf to Hg instead have cc-pwCVTZ-PP and cc-pwCVQZ-PP, with core potentials. The valence is correlated, with any shells just under it, and the rest is frozen. It isn't extrapolated to a complete basis.", "thermal_terms": "An ideal gas at 1 bar, of rigid rotors with PBE0-D3(BJ)'s unscaled harmonic vibrations. The entropy of modes under about 100 cm⁻¹ is damped by Grimme's formula. Only one conformer counts, so entropies and free energies of floppy molecules are rough. All the methods share these terms, and the spin–orbit shift.", "charges_and_bond_orders": "Intrinsic charges and spin populations come from the DFT code's own form of intrinsic atomic orbitals, and bond orders are Wiberg–Mayer indices in similar orbitals.", "spin_orbit_coupling": "Only degenerate radicals' first-order lowering is counted, from their PBE0 orbitals, or for a free atom from the DFT code's built-in PBE atom."}, "check_against_measurements": "This reaction counts as unchecked, as the check had too few cases like it. On 36 measured main-group bond enthalpies (nearly all to H, halogens or alkyls, and none of them to Ga or In), ωB97M-V is off by a mean of 10 kJ/mol (3.1%), and passes the marks that were set beforehand.", "check_of_the_search": "Of 139 random reactions that were searched again, with 2.5 times the effort and other random starts, 0 of 263 species and 2 of 32 saddles came out over 4 kJ/mol lower. The largest fall in a barrier was 41 kJ/mol (13%). The reaction enthalpies moved by a mean of 0.1 kJ/mol (0.04%). That leaves out 1 whose repeat hadn't ended.", "products_less_reactants": {"enthalpy_at_298_K_kJ_per_mol": {"ωB97M-V": 392.1, "PBE0-D3(BJ)": 376.2, "r²SCAN-D4": 374.7, "ωB97M(2)": 404.8, "CCSD(T)": 410.8}, "agreement": "The 5 values agree on its sign. They span 36 kJ/mol, or 9% of ωB97M-V's.", "its_parts_kJ_per_mol": {"ωB97M-V electronic energy": 409.0, "spin–orbit shift": 0.0, "PBE0-D3(BJ) zero-point energy": -19.6, "heating to 298 K": 2.7}, "PBE0-D3(BJ)_entropy_at_298_K_J_per_mol_K": 180, "ωB97M-V_Gibbs_energy_at_1_bar_kJ_per_mol": {"298 K": 338, "500 K": 300, "700 K": 262}, "D3(BJ)_dispersion's_part_of_PBE0's_value_kJ_per_mol": 7.9}, "the_broken_bond_in_PBE0-D3(BJ)": {"ligand": "OEt", "distances_Å": {"Ga–O": 1.793}, "bond_order": 0.85, "relaxed_force_constant_N_per_m": 340, "ligand's_intrinsic_charge_e": -0.44, "ligand's_Bader_charge_e": -0.67, "electronic_energy_to_part_the_unrelaxed_fragments_kJ_per_mol": 406, "their_relaxation_afterwards_kJ_per_mol": {"the rest": -7, "the ligand": -7}}, "ceilings_on_the_rate": {"method": "A rough ceiling, as no path was searched: the equilibrium constant, times the rate at which the two products would rejoin if every collision of hard spheres 5 Å across did so, and at most kT/h. A barrier to rejoining, a change of spin or the need to line up makes the real rate lower, perhaps by powers of ten. It's the forward rate alone, in the high-pressure limit, so a small molecule at a reactor's pressure can be far slower, and a surface far faster. The rates aren't checked against measurements, and an error of 10 kJ/mol changes one 8-fold at 300 °C. The methods share their entropies, whose error can be tenfold too, and isn't in the spread.", "200 °C": {"log10_of_the_rate_per_s": {"ωB97M-V": -23.8, "PBE0-D3(BJ)": -22.1, "r²SCAN-D4": -21.9, "ωB97M(2)": -25.2, "CCSD(T)": -25.9}, "spread_across_methods_in_powers_of_ten": 4.0, "in_ωB97M-V": {"set_by": "the products' parting", "ΔH_kJ_per_mol": 392, "log10_of_the_prefactor_of_exp(−ΔH/RT)_per_s": 19.4}}, "300 °C": {"log10_of_the_rate_per_s": {"ωB97M-V": -16.3, "PBE0-D3(BJ)": -14.8, "r²SCAN-D4": -14.7, "ωB97M(2)": -17.4, "CCSD(T)": -18.0}, "spread_across_methods_in_powers_of_ten": 3.3, "in_ωB97M-V": {"set_by": "the products' parting", "ΔH_kJ_per_mol": 391, "log10_of_the_prefactor_of_exp(−ΔH/RT)_per_s": 19.4}}, "400 °C": {"log10_of_the_rate_per_s": {"ωB97M-V": -10.9, "PBE0-D3(BJ)": -9.7, "r²SCAN-D4": -9.6, "ωB97M(2)": -11.9, "CCSD(T)": -12.4}, "spread_across_methods_in_powers_of_ten": 2.8, "in_ωB97M-V": {"set_by": "the products' parting", "ΔH_kJ_per_mol": 390, "log10_of_the_prefactor_of_exp(−ΔH/RT)_per_s": 19.3}}}, "species": [{"species": "GaMe2(OEt)", "name": "ethoxodimethylgallium", "formula": "C4H11GaO", "spin": "singlet", "starts_relaxed": {"by the learned potential": 32, "by DFT, until clearly higher": 3}, "in_PBE0-D3(BJ)": {"bonds_to_the_centre": [{"ligand": "Me", "count": 2, "distances_Å": {"Ga–C": 1.953}, "bond_order": 0.87, "relaxed_force_constant_N_per_m": 233, "ligand's_intrinsic_charge_e": -0.3}, {"ligand": "OEt", "count": 1, "distances_Å": {"Ga–O": 1.793}, "bond_order": 0.85, "relaxed_force_constant_N_per_m": 340, "ligand's_intrinsic_charge_e": -0.44}], "angles_degrees": {"C–Ga–C": [132], "C–Ga–O": [112, 116]}, "centre's_charge_e": {"intrinsic": 1.03, "Bader": 1.47}, "dipole_moment_D": 1.54, "highest_filled_level_eV": -7.44, "orbital_gap_eV": 7.03, "zero_point_energy_kJ_per_mol": 371.9, "entropy_at_298_K_J_per_mol_K": 422, "strongest_harmonic_infrared_bands_[cm⁻¹,km/mol]": [[609, 122], [774, 71], [1149, 159], [2978, 65], [3111, 51]], "atoms_Å": "Ga 0.000 0.000 0.000; C 1.038 -1.452 -0.795; H 1.930 -1.063 -1.290; H 1.342 -2.182 -0.046; H 0.442 -1.967 -1.552; C -0.812 0.210 1.754; H -0.357 1.059 2.268; H -0.696 -0.678 2.374; H -1.875 0.429 1.641; C 1.548 2.260 -2.348; C 0.220 1.531 -2.348; O -0.310 1.417 -1.054; H 1.441 3.242 -1.885; H 2.297 1.698 -1.784; H 1.921 2.394 -3.367; H 0.344 0.547 -2.824; H -0.502 2.084 -2.961"}}, {"species": "GaMe2", "name": "dimethylgallium", "formula": "C2H6Ga", "spin": "doublet", "⟨S²⟩_in_ωB97M-V": 0.752, "starts_relaxed": {"by the learned potential": 16, "by DFT, until clearly higher": 1}, "in_PBE0-D3(BJ)": {"bonds_to_the_centre": [{"ligand": "Me", "count": 2, "distances_Å": {"Ga–C": 1.987}, "bond_order": 0.91, "relaxed_force_constant_N_per_m": 194, "ligand's_intrinsic_charge_e": -0.29}], "angles_degrees": {"C–Ga–C": [119]}, "centre's_charge_e": {"intrinsic": 0.59, "Bader": 0.81}, "centre's_intrinsic_spin_population": 0.76, "dipole_moment_D": 0.6, "highest_filled_level_eV": -4.92, "orbital_gap_eV": 3.0, "zero_point_energy_kJ_per_mol": 183.1, "entropy_at_298_K_J_per_mol_K": 323, "strongest_harmonic_infrared_bands_[cm⁻¹,km/mol]": [[501, 15], [542, 47], [774, 46], [3034, 21], [3117, 23]], "atoms_Å": "Ga 0.000 0.000 0.000; C -1.288 1.513 0.033; H -2.284 1.221 0.361; H -0.901 2.288 0.702; H -1.352 1.936 -0.973; C 1.880 0.365 -0.533; H 2.501 -0.528 -0.547; H 2.306 1.087 0.170; H 1.880 0.819 -1.527"}}, {"species": "OEt", "name": "ethoxyl radical", "formula": "C2H5O", "smiles": "CC[O]", "spin": "doublet", "⟨S²⟩_in_ωB97M-V": 0.754}], "run_times": ["search over shapes, conformers and spins, with the learned potential OrbMol-v2, 3 runs (8 to 17 atoms): 22 to 79 s each on 4 vCPUs (AMD EPYC, Intel Xeon).", "PBE0-D3(BJ) relaxations and vibrations, in the DFT code (17 atoms): 231 s on 8 vCPUs (AMD EPYC).", "single points in four functionals, with PBE0's charges and bond orders, in the DFT code (17 atoms): 95 s on 8 vCPUs (AMD EPYC).", "PBE0-D3(BJ) relaxations and vibrations, in the DFT code, 2 runs (8 to 9 atoms): 45 to 87 s each on 4 vCPUs (AMD EPYC).", "single points in four functionals, with PBE0's charges and bond orders, in the DFT code, 2 runs (8 to 9 atoms): 31 to 61 s each on 4 vCPUs (AMD EPYC).", "CCSD(T) in a triple-zeta basis, and MP2 in a quadruple-zeta one, in the DFT code (17 atoms): 138 s on 16 vCPUs (AMD EPYC).", "CCSD(T) in a triple-zeta basis, and MP2 in a quadruple-zeta one, in the DFT code, 2 runs (8 to 9 atoms): 27 to 42 s each on 8 vCPUs (AMD EPYC).", "PBE0-D3(BJ) single points of the two unrelaxed fragments, in the DFT code (9 atoms): 13 s on 4 vCPUs (AMD EPYC)."]}